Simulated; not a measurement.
{"formula": "Fr2Zn3I8", "space_group": "Cm", "property": "relaxed structure and formation energy", "method": {"name": "r²SCAN+rVV10", "program": "our DFT code", "known_error": "On compounds with a large volume per atom in our tests, it missed measured formation enthalpies by 0.06 eV per atom and volumes by 1.7% on average."}, "notes": ["The values with spin–orbit coupling rest on a further run, with no atom moved. All the others leave it out. In our tests on six compounds, our DFT code and VASP differed by 0.01 eV per atom on average in the coupling's effect on the formation energy.", "The hull is built from a list of measured and predicted phases of these elements, in the same method. Most of those were relaxed by a learned potential and then loosely by DFT, which in a few left the potential's cell as it was.", "A label such as Zn1 counts that element's sites, in the structure's order.", "The formation energy is relative to bcc Fr (a calculated form, as the solid has never been made), hcp Zn and solid I₂.", "Nearly all the compounds of Fr from which the hull is built are copies of like elements' compounds, so a missing competing phase is likelier than usual.", "Francium has no stable isotope, so this crystal is radioactive.", "The gap of a halide in r²SCAN+rVV10 is typically 25 to 35% too narrow, by our tests.", "With spin–orbit coupling a gap in r²SCAN+rVV10 is usually too narrow, so it needn't be nearer the real one than the gap without."], "caution": "Some of these results are doubtful; see the notes after them.", "values": {"formation_energy_eV_per_atom": -1.027, "energy_above_hull_meV_per_atom": 1, "band_gap_eV": 3.23, "gap_is_direct": false, "least_direct_gap_eV": 3.25, "density_g_per_cm3": 5.19, "volume_Å3_per_atom": 40.76, "magnetic_order": "none", "formation_energy_with_spin_orbit_eV_per_atom": -1.013, "band_gap_with_spin_orbit_eV": 2.95, "least_direct_gap_with_spin_orbit_eV": 2.95, "dimensions_of_bonding": 3, "is_polar": true, "nearest_neighbours_Å": {"Zn–I": 2.53, "Fr–I": 4.02}, "neighbours": {"Fr": "11 I at 4.02 to 4.46 Å", "Zn1 and Zn2": "4 I at 2.53 to 2.69 Å [ZnI₄ tetrahedron, angles 103 to 116°]", "I1 and I2": "1 Zn at 2.55 to 2.56 Å and 4 Fr at 4.16 to 4.46 Å", "I3 and I4": "2 Zn at 2.63 to 2.69 Å (104 to 105° apart) and 2 Fr at 4.10 to 4.37 Å", "I5": "1 Zn at 2.53 Å and 3 Fr (1 at 4.02, 1 at 4.04 and 1 at 4.05 Å)"}, "lowest_mixture_of_other_formulas": [{"formula": "FrZnI3", "space_group": "Cmc2_1", "share_of_atoms": 0.769, "formation_energy_eV_per_atom": -1.135, "structure_is_by_analogy": true}, {"formula": "ZnI2", "space_group": "I4_1/acd", "share_of_atoms": 0.231, "formation_energy_eV_per_atom": -0.673, "structure_is_from": "the Materials Project"}], "energy_above_that_mixture_meV_per_atom": 1}, "structure": {"cell": {"a": 7.139, "b": 21.296, "c": 7.296, "beta": 107.18}, "sites": [["Fr", "4b", 0, 0.1111, 0], ["Zn", "2a", 0.3695, 0, 0.6409], ["Zn", "4b", 0.383, 0.197, 0.6413], ["I", "2a", 0.5214, 0, 1.0039], ["I", "2a", 0.9949, 0, 0.5175], ["I", "4b", 0.4981, 0.099, 0.4836], ["I", "4b", 0.4965, 0.3004, 0.4984], ["I", "4b", 0.5028, 0.1987, 1.0038]], "relaxed_in": "r²SCAN+rVV10", "before_relaxation": {"source": "a guess, made by putting other elements into another crystal's structure, with its cell estimated from like compounds, by learned potentials and a fit to DFT's volumes", "space_group": "Cm", "cell": {"a": 7.388, "b": 21.555, "c": 7.863, "beta": 109.28}, "sites": [["Fr", "4b", 0, 0.133, 0], ["Zn", "2a", 0.2363, 0, 0.5225], ["Zn", "4b", 0.3534, 0.1929, 0.6232], ["I", "2a", 0.2588, 0, 0.856], ["I", "2a", 0.8971, 0, 0.2858], ["I", "4b", 0.4463, 0.0972, 0.4586], ["I", "4b", 0.4691, 0.2981, 0.4968], ["I", "4b", 0.4922, 0.1884, 0.9684]]}}, "notes_on_the_results": {"notes": ["DFT reaches this structure both by itself and after a learned potential has taken the relaxation's first steps. No distortion of lower symmetry was looked for, except any that an order of spins or orbitals brings, so the crystal may be unstable against one.", "The crystal's relaxation moved far from the starting structure.", "Through its 4 I, Zn1 shares corners with 2 Zn (Zn–I–Zn 104°). Through its 4 I, Zn2 shares corners with 3 Zn (Zn–I–Zn 104 to 105°). That count leaves out Fr.", "No moments survive from a start with parallel spins.", "The band gap is indirect, from a point near k = (0.39, 0, 0.19) to Γ. The least direct gap lies at Γ. Here k is in the reciprocal axes of the conventional cell."]}, "run_times": {"relaxation_and_ground_state": ["The learned potential PET-MAD, first guess at the structure, which DFT may not use (13 atoms): 16 s on 4 vCPUs (AMD EPYC).", "Our DFT code, r²SCAN+rVV10 single point, 3 runs (13 atoms): from 1.7 min (12 k-points) to 4.6 min (20 k-points, spin-polarised) on 4 vCPUs (Intel Xeon), summing to 11 min.", "Our DFT code, r²SCAN+rVV10 relaxation, 5 runs (13 atoms): from 52 s (12 k-points, 2 steps) to 9.4 min (20 k-points, 17 steps) on 16 vCPUs (Intel Xeon), summing to 26 min.", "Our DFT code, r²SCAN+rVV10 single point with band energies, 2 runs (13 atoms, 20 k-points): 40 s (bands at 16 k-points) and 1.7 min (bands at 54 k-points) on 16 vCPUs (Intel Xeon).", "Our DFT code, r²SCAN+rVV10+SOC single point with band energies, 2 runs (13 atoms, 12 k-points): 3.6 min (bands at 11 k-points) and 22 min (with a search for the band edges over many further k-points) on 16 vCPUs (Intel Xeon).", "Together these used 15 vCPU-hours."]}}